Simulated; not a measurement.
{"formula": "HfS2", "space_group": "P6_3/mmc", "property": "point defect", "of": {"defect": "Hf vacancy"}, "method": {"name": "r²SCAN+rVV10 supercell at one k-point, searched from several starting structures in PBEsol, corrected for its size, and set against HSE06's band edges", "program": "VASP 6.6.1, with our DFT code for the band edges and the permittivity, and pydefect 0.10.1 for the correction", "known_error": "This sort of defect wasn't checked systematically, but donors' levels deeper than 0.1 eV were 0.4 eV from measured ones on average, and anion vacancies' 0.6 eV; formation energies were 0.5 eV off for Schottky and Frenkel pairs, nearly all in halides, and a like calculation of neutral oxygen vacancies was 0.8 eV off."}, "notes": ["Charges from +2 to −4 were calculated, in a supercell of 54 atoms whose images lie 10.9 Å apart. There, at one mean-value k-point, away from Γ, VASP relaxed 43 defect structures with PBEsol, and then, with r²SCAN+rVV10, the best at each charge that the defect held. A relaxation stops, often at its first step in the second functional, once it is predicted to gain under 4 meV more in the first or 8 meV in the second, and that gain is counted. One that runs out of steps may have up to 50 meV left. The size correction (after Kumagai and Oba) uses a static permittivity of 4 to 32 by axis.", "The remaining notes are on the crystal's structure and ground state.", "The gap in r²SCAN+rVV10 is typically 20 to 30% too narrow, by our tests."], "caution": "Some of these results are doubtful; see the notes after them.", "values": {"host_band_gap_eV": 1.88, "stable_charges": [2, 0, -2, -4], "transition_levels": [{"charges": "+2/0", "above_valence_band_eV": 0.3, "below_conduction_band_eV": 1.58}, {"charges": "0/-2", "above_valence_band_eV": 1.27, "below_conduction_band_eV": 0.61}, {"charges": "-2/-4", "above_valence_band_eV": null, "below_conduction_band_eV": null}], "formation_energy_with_fermi_level_at_valence_band_top_eV": {"+2": 2.64, "+1": 3.05, "0": 3.23, "-1": 4.64, "-2": 5.78, "-3": 8.0, "-4": null}, "formation_energy_with_fermi_level_in_mid_gap_eV": 3.23, "growth_for_these_energies": {"favours_the_defect": "most", "chemical_potentials_from_elements_at_0_K_eV": {"Hf": -4.88}, "in_equilibrium_with": ["solid HfS₃ from the Materials Project"]}, "opposite_growth": {"chemical_potentials_from_elements_at_0_K_eV": {"Hf": -2.11}, "in_equilibrium_with": ["solid Hf₁₃S₂₄ (structure by analogy)"], "adds_to_formation_energy_eV": 2.77}, "capture_of_a_carrier": {"charge_before": -2, "captures": "hole", "zero_phonon_line_eV": 1.14, "relaxation_energy_eV": 0.44, "mean_phonon_energy_meV": 22, "huang_rhys_factor": 20.4, "classical_barrier_to_nonradiative_capture_eV": 0.28, "emission_peak_if_radiative_eV": 0.7, "emission_width_at_300_K_eV": 0.37}}, "structure": {"cell": {"a": 3.63, "c": 12.9}, "sites": [["Hf", "2a", 0, 0, 0], ["S", "4f", "1/3", "2/3", 0.1114]], "relaxed_in": "r²SCAN+rVV10", "starting_structure": "a calculated one from the Alexandria database"}, "ground_state": {"method": "r²SCAN+rVV10", "program": "our DFT code", "energy_above_hull_meV_per_atom": 26, "magnetic_order": "none"}, "notes_on_the_results": {"notes": ["Aligned by the mean electrostatic potential, HSE06's valence-band top lies 0.31 eV below r²SCAN+rVV10's, and its conduction-band bottom 0.19 eV above r²SCAN+rVV10's, whose gap is 1.37 eV with the supercell's settings. These values leave out spin–orbit coupling, which narrows the ground state's gap by 0.03 eV. Unless it is said below, a deep level stays put while those edges move, so its depth changes by that edge's shift.", "The level (+2/0) takes more than one electron at once (negative U), and there the charge +1 lies 0.11 eV higher. The level (0/−2) takes more than one electron at once (negative U), and there the charge −1 lies 0.14 eV higher.", "At a charge of −4, its 6 nearest S (at first 2.54 Å away) move about 0.1 Å outwards. At a charge of −2, its 6 nearest S (at first 2.54 Å away) move by up to 0.3 Å outwards and 0.7 Å inwards, and two S have formed a bond of 2.10 Å. At a charge of 0, one S atom nearby moves 2.0 Å, into the empty site, and then has 2 S at 2.11 to 2.15 Å. At a charge of +2, one S atom nearby moves 2.8 Å, into the empty site, and then has 3 S at 2.12 to 2.21 Å.", "At a charge of −2 the defect can capture a hole from the valence-band top, which frees 1.14 eV. The atoms then move, by 3.6 amu^½ Å in mass-weighted distance, and give 0.44 eV to phonons, so the emission peaks at 0.70 eV. Of that relaxation, 0.26 eV is the correction for the cell's size, mostly for the ions' polarisation beyond it. The motion and its forces are only those within the cell. By the forces that set off that motion, the phonons' mean energy is 22 meV, and so the Huang–Rhys factor is 20. That makes the band 0.23 eV wide at half its height in the cold, and 0.37 eV at 300 K. The two states' parabolas cross 0.28 eV up, which is the classical barrier to capture without light. Any error in HSE06's gap passes into these energies. This capture is at the level (−1/−2), 1.14 eV above the valence-band top and 0.74 eV below the conduction-band bottom. That isn't among the levels above, since the state at a charge of −1 misses being stable by 0.14 eV where it comes nearest. In that state, with one unpaired electron and 64% of the atoms' spin on two S, its 6 nearest S (at first 2.54 Å away) move by up to 0.4 Å outwards and 0.7 Å inwards, and two S have formed a bond of 2.09 Å. Stiff modes rule the phonons' mean energy, so the Huang–Rhys factor is a lower bound. In our tests in GaN, this method's emission peaks were 0.15 to 0.9 eV too low.", "At a charge of −2 or above, the vacancy's holes can bond the anions around it in many ways. So further starting structures brought those anions together, or moved one towards the empty site. The most promising new structures, if any, were also relaxed in r²SCAN+rVV10, and count where it finds them clearly lower. A still lower one isn't ruled out. That near the valence-band top, and at so high a charge, (+2/0) may not lie in the gap at all, given the error of the correction for the cell's size. Not every starting structure settled in the search for a distortion that traps a hole at a charge of −4, so a lower state at a charge of −3 may have been missed.", "These numbers aren't settled, and are only for information. With the Fermi level at the valence-band top, the formation energy came out at 9.08 eV at a charge of −4. Counted from the valence-band top, the runs put the level (−2/−4) at 1.65 eV.", "The energy at a charge of −4 and the levels beside it aren't settled, since they turn on whether one of its orbitals shifts with a band edge from r²SCAN to HSE06. The level (+2/0) lies inside r²SCAN's own valence band, and would leave the gap if it moved with that edge to HSE06's. At a charge of +2 it has in effect become S on Hf's site beside a vacancy of S. No barrier to that change was calculated, so a plain vacancy may persist, with other levels. Only the nearest neighbours are listed, so longer bonds may be left out.", "The remaining notes are on the crystal's structure and ground state.", "The crystal lies 26 meV per atom above another structure of this formula, in space group P-3m1."]}, "run_times": {"this_property": ["Our DFT code, r²SCAN single point, 2 runs (6 atoms): 3 s (98 k-points) and 3 s (300 k-points) on 4 vCPUs (AMD EPYC).", "Our DFT code, r²SCAN single point with band energies, 3 runs (6 atoms): from 4 s (98 k-points, bands at 35 k-points) to 8 s (192 k-points, bands at 4 k-points) on 4 vCPUs (AMD EPYC), summing to 17 s.", "Our DFT code, HSE06 single point with band energies (6 atoms, 192 k-points, bands at 1 k-point): 39 s on 16 vCPUs (AMD EPYC).", "Our DFT code, r²SCAN DFPT Γ-point phonons, permittivity and Born charges with their ground state (6 atoms, 192 k-points, 576-point k-mesh for the density and further k-points of its own for the field's response): 39 s on 16 vCPUs (AMD EPYC).", "pydefect, finite-size charge corrections, 41 runs: 2 to 4 s each on 4 vCPUs (AMD EPYC), summing to 1.8 min.", "Its runs, timed or not, include those on the perfect crystal, and any on an element, but not those behind its hull of competing phases."]}}